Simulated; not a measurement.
{"formula": "Na2PbBr4", "space_group": "Cmmm", "property": "Bader charges", "method": {"name": "r²SCAN+rVV10, with Bader's analysis of the density", "program": "our DFT code", "known_error": "In our tests on over 100 crystals, our DFT code's and VASP's mean charges of an element differed by 0.01 e in the median, and by about 0.3 e at most, in perchlorates, where our DFT code's match a calculation with all the electrons."}, "notes": ["Sites are numbered by element in the order of the structure's list, and are given only where an element's atoms differ by 0.05 e or more.", "A Bader charge is not an oxidation state: in a salt it's usually smaller, and in an alloy it also counts how the atoms share the space.", "Our own script averages the atoms' charges, and gives any maximum of the density on a bond between two like atoms of a non-metal or metalloid to those atoms.", "The values leave out spin–orbit coupling.", "The remaining notes are on the crystal's structure and ground state.", "Without spin–orbit coupling, the gap in r²SCAN+rVV10 of a halide of Tl or Pb is typically about 10% too narrow.", "With spin–orbit coupling a gap in r²SCAN+rVV10 is usually too narrow, so it needn't be nearer the real one than the gap without."], "structure": {"cell": {"a": 8.279, "b": 11.97, "c": 4.28}, "sites": [["Na", "4e", 0.25, 0.25, 0], ["Pb", "2c", 0.5, 0, 0.5], ["Br", "4g", 0.2423, 0, 0], ["Br", "4j", 0, 0.2482, 0.5]], "relaxed_in": "r²SCAN+rVV10", "starting_structure": "a calculated one, made by putting other elements into a structure from the Materials Project or the Crystallography Open Database and relaxing it with the learned potential PET-OMat"}, "values": {"mean_charges_e": {"Na": 0.88, "Pb": 1.16, "Br": -0.73}, "charges_of_unlike_sites_e": {"Br1": -0.68, "Br2": -0.78}, "mean_basin_volumes_Å3": {"Na": 9.8, "Pb": 24.6, "Br": 41.5}}, "ground_state": {"method": "r²SCAN+rVV10", "program": "our DFT code", "energy_above_hull_meV_per_atom": 25, "magnetic_order": "none"}, "run_times": {"this_property": ["Our DFT code, r²SCAN+rVV10 single point with Bader charges (7 atoms, 225 k-points): 17 s on 4 vCPUs (Intel Xeon)."]}}